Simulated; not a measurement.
{"formula": "Zr2NiZn", "space_group": "P4/mmm", "property": "electric field gradients and quadrupole couplings", "method": {"name": "r²SCAN", "program": "our DFT code", "known_error": "In our tests on 74 crystals, none a known magnet or with a U, 83 quadrupole couplings lay typically 10% from the measured ones, but small ones can be far off, and in four salts with nearly degenerate d orbitals Fe's Mössbauer splittings were mostly 1.6 to 3 times too large."}, "notes": ["The gradients are for atoms at rest. Vzz is the tensor's principal value of largest size. A coupling is the size of eQVzz/h, for the isotope's tabulated quadrupole moment Q (Stone, IAEA, INDC(NDS)-0833, 2021).", "The gradient at Ni is less sure than the known error says. In our repeats of gradients over 0.3 × 10²¹ V/m² that passed our other checks, our DFT code's and VASP's sizes differed by over a quarter at 17 of 48 sites of Ni and 12 of 44 of Ir, against 4% of all others.", "The gradients are those of the magnetic state, whose order, uneven filling of the orbitals or slight distortion can give a site a gradient or an asymmetry that the structure's symmetry forbids. Where it makes a site's atoms differ, the largest is given. An NQR line leaves out the hyperfine field of that order, which would split it."], "caution": "Some of these results are doubtful; see the notes after them.", "structure": {"cell": {"a": 3.269, "c": 6.512}, "sites": [["Zr", "2g", 0, 0, 0.2384], ["Ni", "1c", 0.5, 0.5, 0], ["Zn", "1d", 0.5, 0.5, 0.5]], "relaxed_in": "r²SCAN", "starting_structure": "a calculated one from the Alexandria database"}, "values": {"sites": {"Zr": {"Vzz_1e21_V_per_m2": -0.1, "asymmetry": 0.0, "isotope": "91Zr", "quadrupole_coupling_size_MHz": 0.432, "highest_NQR_line_MHz": 0.13}, "Ni": {"Vzz_1e21_V_per_m2": -1.13, "asymmetry": 0.0, "isotope": "61Ni", "quadrupole_coupling_size_MHz": 4.42, "highest_NQR_line_MHz": 2.21}, "Zn": {"Vzz_1e21_V_per_m2": 0.55, "asymmetry": 0.0, "Vzz_axis": "along c", "isotope": "67Zn", "quadrupole_coupling_size_MHz": 1.63, "highest_NQR_line_MHz": 0.49}}}, "ground_state": {"method": "r²SCAN", "program": "our DFT code", "energy_above_hull_meV_per_atom": 92, "magnetic_order": "antiferromagnetic"}, "notes_on_the_results": {"notes": ["At Zr and Ni, a coarser mesh of k-points may change the gradient by up to a quarter, or by 0.04 × 10²¹ V/m² where it is small.", "The remaining notes are on the crystal's structure and ground state.", "DFT often gives a metal weak moments that the real one lacks, so this one's may not be real."]}, "run_times": {"this_property": ["Our DFT code, r²SCAN single point with electric field gradients, 2 runs (8 atoms, spin-polarised): 19 s (1,350 k-points) and 30 s (2,888 k-points) on 16 vCPUs (AMD EPYC)."]}}